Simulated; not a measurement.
{"fragment": "AlI", "formula": "AlI", "covered_by": "O*, 9 in the cell, or 8.9 a nm²", "face": "RhAl(110)", "about": "Part of a network of reactions for the thermal atomic layer deposition of RhAl on itself. The slab was cut from the crystal at rev-vdW-DF2's lattice (a = 2.990 Å), and is 6.4 Å thick, with its lowest 50% of atoms held and Al and Rh outermost. In rev-vdW-DF2 it had the lowest surface energy of 8 endings of 5 low-index faces that aren't polar, each in its smallest cell, at chemical potentials midway between those of the film's equilibria with its two neighbouring solids. In rev-vdW-DF2's tests of this slab with Cl, CO and an adatom, a finer k-mesh than the energies' moved an energy of adsorption by up to 0.04 eV (2.3%), a wider cell (where the site was the same) by 0.009 eV (0.5%), and more held layers by 0.06 eV (3.7%), where the percentages are of those energies' mean size.", "method": "Plane-wave PAW DFT in our DFT code. rev-vdW-DF2 made the structures and vibrations, from starts that learned potentials proposed, and r²SCAN+rVV10, optB88-vdW and RPBE are single points on those structures. optB88-vdW is close kin to rev-vdW-DF2, so their agreement shows little. RPBE has no dispersion, so it binds large fragments too weakly, to the slab and to each other. A star marks what is adsorbed. Energies are electronic, with no zero-point energy unless they say so. PET-MAD ran with D3 dispersion. The slab is Al32Rh32, with its lowest 32 atoms held, in a cell of 1.01 nm² by 25 Å, with a dipole correction. Its k-mesh is 2×2 shifted for structures and 3×3 for energies, which are extrapolated from a Gaussian smearing of 0.2 eV. Each energy had a search for lower electronic states. rev-vdW-DF2's also tested for a magnet, and the other methods have spin only where it found one. In a bond or a structure the slab's atoms are marked (s) and the layer's (l), and z is from the slab's highest atom under the layer alone. Atoms count as bonded within 1.22 times the sum of their covalent radii plus 0.1 Å, and hollows of different stacking aren't told apart. Wavenumbers are with the slab held still, so by the reduced mass the stretch of a bond to one of its atoms is too low, by up to about half where that atom is much the lighter. The layer is held still too, so the stretch of a heavy atom's bond to one of its light atoms can be several times too low. The layer's copies are spectators, and whatever the equation names is added to them. Every structure has that same count, which stay whole on the slab but are arranged anew, and its energy is taken against the layer alone, as its own search arranged it, which needn't be the lowest way. What is added can squeeze the spectators into the rest of a small cell, which can cost more than on a wide face at this coverage. Only a metal atom that is added, bare or in a complex, may bond to spectators, and not if one of its ligands is their like. Any other bond to one counts as another species, and so as another step. Whether such a layer would form, or last at a process's temperature, isn't tested here.", "the_layer_alone_in_rev-vdW-DF2": {"copies_by_their_bonds": {"O to 2 Al and 1 Rh": 8, "O to 2 Al": 1}, "it_rebuilds_the_face": "It moves atoms of the slab by up to about 1.4 Å."}, "known_errors": ["Against 9 binding energies of H, O and small molecules on Ru, Rh and Ir, derived from measurements, the mean absolute error was 0.33 eV (29% of the mean size) in rev-vdW-DF2, 0.49 (43%) in r²SCAN+rVV10, 0.33 (29%) in optB88-vdW and 0.29 (25%) in RPBE. In rev-vdW-DF2, all of them were too strong. RPBE's error is mostly that of NH₃ and two alkanes, which it binds too weakly or not at all. In rev-vdW-DF2, 7 differences between them of over 0.2 eV (0.61 on average) were 25% off, and 100% had the right sign. So rev-vdW-DF2 missed our pass mark (0.2 eV and 25%, with differences under 50% off and 85% right in sign). Trends between faces are barely tested. No measured case had a halogen, a precursor or a large ligand, or was on Mo or a compound.", "In all 26 whole reactions that were checked against tabulated enthalpies (of metal halides, carbonyls and RuO₄), all four methods put the way from the gaseous precursor to the film too far uphill, by a mean 1.6 to 1.9 eV a molecule (47% to 57% of the mean size). Their spread doesn't show this error, and how it's shared among the steps is unknown.", "That check is of clean faces. Among spectators only two values were checked, water's binding among O on Ru and CO's barrier to burning among O on Rh (with 0.44 of a layer, against the measured 0.5), and the mean absolute error was 0.18 eV (20% of the mean size) in rev-vdW-DF2, 0.33 (37%) in r²SCAN+rVV10, 0.18 (21%) in optB88-vdW and 0.27 (30%) in RPBE. These are too few for a pass.", "A lower arrangement may exist. A fragment that is no step's reactant has seldom had such a start.", "Of 161 random states and tops on covered faces, a search twice as long from another seed found one lower by over 0.1 eV for 29 (18%), by 1.12 eV at most, and only a higher one for 25. It found one for 1 of the 2 that had none.", "In 14 random cases with no spin in the narrower cells, VASP's r²SCAN+rVV10 gave the saddles' heights over their two ends within 0.008 eV of this program's on average (1.0% of their mean size), and 0.04 eV at worst."], "search": "The learned potential PET-MAD relaxed 128 starts, and then 64 changes to the lowest. Some were set aside, as it broke up (6 starts); one of the slab's atoms left its site (2 starts). Another learned potential relaxed the lowest again. DFT relaxed 4 of the proposed structures.", "reaction": "AlI(g) → AlI*", "its_energy_eV": {"covered": {"rev-vdW-DF2": -4.08, "r²SCAN+rVV10": -4.61, "optB88-vdW": -4.11, "RPBE": -3.52, "range": "1.09 eV, 27% of their mean size (0.53 eV without RPBE)", "signs": "agree"}, "clean": {"rev-vdW-DF2": -3.1, "r²SCAN+rVV10": -3.62, "optB88-vdW": -3.04, "RPBE": -2.69}}, "rise_from_the_clean_face_eV": {"rev-vdW-DF2": -0.98, "r²SCAN+rVV10": -0.99, "optB88-vdW": -1.07, "RPBE": -0.83, "range": "0.24 eV, 25% of their mean size (0.09 eV without RPBE)", "signs": "agree"}, "in_rev-vdW-DF2": {"bonded": "Al to 1 Al and 1 Rh; Al to a spectator's O (×3)", "bonded_on_the_clean_face": "Al to 2 Al and 2 Rh", "bonds_to_the_slab_Å": {"Al1–Al(s)": [2.77], "Al1–Rh(s)": [3.03]}, "own_bonds_Å": {"Al1–I2": 2.48}, "bader_charge_e": 1.71, "bader_charges_e": {"Al1": 2.43, "I2": -0.71}, "work_function_eV": {"the_layer_alone": 5.78, "with_it": 5.87}, "wavenumbers_cm-1": "28 32 117 311 444 507", "to_the_nearest_spectators_Å": ["Al1–O(l) 1.74", "Al1–O(l) 1.86", "Al1–O(l) 1.89"], "structure_Å": "Al1 0.00 0.00 1.16; I2 -0.77 0.39 3.49; Al(s) -1.34 0.67 -1.16; Rh(s) 1.39 0.52 -1.48; O(l) 1.58 -0.68 0.89; O(l) -0.07 1.48 0.04; O(l) -1.38 -0.76 0.12"}, "notes_on_the_results": {"doubts": ["AlI*, with the layer, moves an atom of the slab by about 1.53 Å, so it doesn't simply lie on the face as that was cut."]}, "run_times": ["a search for a fragment's layers with the learned potential PET-MAD (82 atoms): 1,553 s on 16 vCPUs (AMD EPYC).", "anneals by molecular dynamics, and relaxations with a learned potential, and not DFT (73 atoms): 100 s on one shared H100.", "relaxations with a learned potential, and not DFT, 2 runs (73 to 75 atoms): 2 s each on one shared H100.", "rev-vdW-DF2 relaxation of a slab in our DFT code, 9 runs (73 to 75 atoms): 47 to 412 s each on 16 vCPUs (AMD EPYC, Intel Xeon).", "rev-vdW-DF2 single point on a slab in our DFT code, with a search for lower electronic states, 4 runs (73 to 75 atoms): 42 to 497 s each on 16 vCPUs (AMD EPYC, Intel Xeon).", "a search for a fragment's poses with the learned potential PET-MAD (66 atoms): 74 s on 16 vCPUs (AMD EPYC).", "a search for a fragment's poses among spectators with the learned potential PET-MAD (75 atoms): 457 s on 16 vCPUs (Intel Xeon).", "r²SCAN+rVV10 single point on a slab in our DFT code, with a search for lower electronic states, 2 runs (73 to 75 atoms): 140 to 145 s each on 16 vCPUs (AMD EPYC).", "optB88-vdW single point on a slab in our DFT code, with a search for lower electronic states, 2 runs (73 to 75 atoms): 28 to 31 s each on 16 vCPUs (AMD EPYC).", "RPBE single point on a slab in our DFT code, with a search for lower electronic states, 2 runs (73 to 75 atoms): 46 to 62 s each on 16 vCPUs (AMD EPYC, Intel Xeon).", "rev-vdW-DF2 force constants of an adsorbate by finite differences in our DFT code (75 atoms): 200 s on 16 vCPUs (Intel Xeon)."]}